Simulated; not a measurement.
{"formula": "MgGa2S4", "space_group": "I-4", "property": "Pockels effect", "method": {"name": "r²SCAN perturbation theory for χ⁽²⁾, the Raman tensors, the Born charges and the vibrations at Γ, in a clamped cell at 0 K and at low optical frequency", "program": "The DFT code, with our own scripts for combining those by Veithen, Gonze and Ghosez's formula", "known_error": "In our tests on ten bulk crystals with gaps over 1.5 eV in r²SCAN, a main entry was typically 16% from the measured one and 0.6 to 1.3 times it, but three or four times off against films of AlN and GaN, and other entries were rougher."}, "notes": ["r is in Voigt's notation, with x, y and z along a, b and c. Symmetry gives the entries that aren't listed, and all change sign in the inverted crystal.", "Each largest value is over all polarisations of the light and directions of the field. The field's sense, which isn't given, is the one that makes r positive, and its parts' signs follow that.", "A field E changes the refractive index n by −n³rE/2.", "The remaining notes are on the crystal's structure and ground state.", "The gap in r²SCAN is typically 20 to 30% too narrow, by our tests."], "values": {"largest_r_pm_per_V": 2.4, "largest_n3r_pm_per_V": 25.5, "largest_n3r_over_the_permittivity_along_the_field_pm_per_V": 3.34, "of_the_largest_r": {"light_polarised": "at θ = 53° from z and φ = 40° from x", "field": "at θ = 58° from z and φ = 47° from x", "electrons_part_pm_per_V": 2.26, "ions_part_pm_per_V": 0.15, "clamped_permittivity_along_the_field": 7.7, "vibrations_that_give_most": [{"frequency_cm-1": 338, "part_pm_per_V": -0.3, "kinetic_energy": "57% on S, 23% on Mg and 19% on Ga"}, {"frequency_cm-1": 118, "part_pm_per_V": 0.26, "kinetic_energy": "50% on S, 39% on Ga and 12% on Mg"}, {"frequency_cm-1": 340, "part_pm_per_V": -0.24, "kinetic_energy": "74% on S and 16% on Ga"}]}, "r_pm_per_V": {"r41": 2.12, "r63": 1.97, "r13": 0.32, "r51": 0.11}, "electrons_parts_pm_per_V": {"r41": 1.91, "r63": 2.01, "r13": 0.28, "r51": 0.27}, "ions_parts_pm_per_V": {"r41": 0.2, "r63": -0.05, "r13": 0.04, "r51": -0.16}, "refractive_indices_for_light_polarised": {"across c": 2.179, "along c": 2.233}}, "structure": {"cell": {"a": 5.519, "c": 10.216}, "sites": [["Mg", "2a", 0, 0, 0], ["Ga", "2b", 0, 0, 0.5], ["Ga", "2c", 0, 0.5, 0.25], ["S", "8g", 0.2345, 0.239, 0.3682]], "relaxed_in": "r²SCAN", "starting_structure": "a calculated one from the Alexandria database"}, "ground_state": {"method": "r²SCAN", "program": "dft", "energy_above_hull_meV_per_atom": 6, "magnetic_order": "none"}, "notes_on_the_results": {"notes": ["The electrons' response keeps r²SCAN's own gap, which is about 3.4 eV on its k-mesh, though a mesh can miss the band edges. The cell is clamped, as above its acoustic resonances, so the part that a piezoelectric strain adds is left out.", "The product n³r is largest for about the same light and field as r.", "The ratio of n³r to the clamped permittivity along the field is largest for about the same light and field as r.", "The remaining notes are on the crystal's structure and ground state.", "The crystal lies 6 meV per atom above another structure of this formula, one from the Materials Project in space group C2/c."]}, "run_times": {"this_property": ["r²SCAN DFPT Raman tensors and χ⁽²⁾ with their ground state (7 atoms, 3×3×3 k-mesh, 5×5×5 k-mesh for the density and further k-points of its own for the field's response): 96 s on 16 vCPUs (Intel Xeon).", "r²SCAN DFPT Γ-point phonons, permittivity and Born charges with their ground state (7 atoms, 4×4×4 k-mesh, further k-points of its own for the field's response): 22 s on 16 vCPUs (Intel Xeon).", "Together these used 31 vCPU-minutes."]}}